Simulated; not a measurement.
{"material": "amorphous TiO₂", "defect": "Tl in place of Ti", "method": "These results are calculated by density functional theory, in the hybrid HSE06 unless a key names another functional. The film is modelled by 6 periodic cells, with no surface, which were chosen from 8 for a low energy and a wide gap. First the learned potential PET-MAD-S 1.6 quenched them from the melt at about 50 K/ps, with springs to keep hot anions from pairing. r²SCAN then aged each by keeping whichever of over 100 local disturbances lowered it, and r²SCAN+rVV10 relaxed it to zero stress. Plain r²SCAN then relaxed its atoms once more. Each site is a random Ti atom of a cell. The film only relaxes about the defect, and isn't melted or annealed with it, so an impurity that was there during growth may be bonded otherwise. Our plane-wave PAW DFT code relaxed each charge at fixed volume and spin, first in r²SCAN (500 eV) from distorted starts and from the neighbouring charges' structures, and then in HSE06 (450 eV) from the best of those, at Γ. Spin–orbit coupling and zero-point motion are left out. Charged cells have Kumagai and Oba's correction, and vertical levels that of Gake et al., both in our own code, with the film's dielectric constants from perturbation theory in r²SCAN, at Γ in one to three of its cells.", "known_error": "In our tests, mostly on vacancies, H and main-group guests in oxides and nitrides, a site's thermodynamic level in HSE06 moved by 0.05 eV in VASP at the same structures (root mean square), by 0.2 in a cell four times as large, and by 0.2 with 60% more starts, which moved a mean of six sites by 0.1. Most hardly moved, and a few by 1 eV or more. Those starts moved HSE06's vertical levels by 0.4 eV, and formation energies in both HSE06 and r²SCAN by 0.2, apart from two sites in Si₃N₄. Where we compared them, HSE06's gaps of such cells lay from about 1.5 eV under measured ones (SiO₂ and AlN) to about 1 over (Nb₂O₅), so whether a level near an edge is in a real film's gap isn't settled.", "check_against_measurements": "In HSE06, eleven vertical levels in amorphous oxides were 0.9 eV from measured absorption, photoemission and detrapping energies (root mean square), which misses our bar of 0.6, though an absorption also has the attraction that these leave out. The error in a change was 1.2 eV, against 2.1 for predicting none. HSE06's thermodynamic levels in two silicate glasses failed against redox potentials in melts: under 80% of pairs were in order, and changes were worse than predicting none. A melt compensates each charge and these cells don't, and the errors follow the defect's charge, by about 1 eV for each unit.", "definitions": "A level is the Fermi level at which two relaxed charges are equal in energy, whatever barrier lies between them. A vertical level keeps the atoms of its first charge, and has no attraction between electron and hole. Each method's edges are its own highest filled and lowest empty levels of the same cell with nothing added. They can be tail states, and they and the film's own traps can lie on the miscoordinated atoms that a fast quench leaves. U is the level at which a charge gains an electron less that at which it loses one. It is given only at sites where every carrier is on or beside the defect, and the spin on the Tl changes in both steps with no bond between anions made or broken, so its mean needn't be the difference of the mean levels. A carrier counts as spread if under about half of it lies in a sphere of 15 atoms' volume. So small a cell can't hold a shallow, hydrogen-like state. A state with no unpaired electron is spin-restricted. Each method has its own state of each charge, which is the lowest that it found, except that one with a spread carrier has to be 0.7 eV lower to count, and one with a carrier trapped elsewhere 0.5 eV. Charges that weren't tried can be lower, as the film itself can trap further carriers. A bond is any contact within 0.45 Å of the covalent radii's sum that no third atom bridges at over 80°. Formation energies have the Fermi level at the method's own valence edge, and exchange atoms with hcp Tl and ω-Ti. They leave out what the glass itself gained, where undoing the defect shows a gain. If the Tl held all the change, its formal valence would be the charge plus 4. An atom's spin or share is that in its Voronoi cell.", "charges_tried": ["0", "−1", "−2", "−3"], "site": "3 of 6", "place_angstrom": [6.61, 3.27, 1.87], "bonds_of_the_Ti_that_was_there_in_r2scan": "O at 1.82, O at 1.86, O at 1.90, O at 1.94, O at 2.06, O at 2.28 Å", "the_host_cells_atoms_by_number_of_bonds_in_r2scan": {"O": {"2": 15, "3": 51, "4": 6}, "Ti": {"5": 11, "6": 23, "7": 2}}, "structure_before_relaxing_made_from_the_r2scan_host": {"lattice_angstrom": [[10.487, 0.106, 0.014], [0.114, 10.981, 0.241], [0.017, 0.239, 10.713]], "positions_angstrom": {"O1": [6.76, 10.45, 10.22], "O2": [5.53, 4.83, 2.28], "O3": [4.77, 5.55, 10.15], "O4": [4.25, 8.07, 8.54], "O5": [6.57, 1.28, 1.33], "O6": [2.35, 3.66, 6.35], "O7": [2.44, 10.53, 4.53], "O8": [7.01, 5.62, 9.1], "O9": [0.89, 9.74, 0.11], "O10": [2.96, 9.18, 2.09], "O11": [5.14, 6.14, 7.32], "O12": [2.54, 11.28, 7.85], "O13": [1.26, 11.02, 2.43], "O14": [10.51, 5.24, 1.99], "O15": [5.25, 8.4, 5.93], "O16": [8.03, 5.24, 6.68], "O17": [10.33, 3.77, 10.89], "O18": [1.51, 1.32, -0.18], "O19": [10.34, 4.93, 7.31], "O20": [3.52, 6.74, 1.22], "O21": [10.3, 7.32, 6.8], "O22": [0.78, 2.41, 7.95], "O23": [7.03, 9.34, 4.1], "O24": [3.74, 6.77, 4.85], "O25": [6.07, 3.58, 7.82], "O26": [4.7, 3.18, 0.64], "O27": [0.74, 2.7, 3.22], "O28": [9.84, 6.08, 9.46], "O29": [2.83, 9.12, 6.83], "O30": [0.33, 7.08, 0.6], "O31": [8.21, 10.33, 1.95], "O32": [8.21, 3.77, 2.57], "O33": [4.35, 1.87, 6.59], "O34": [9.52, 1.55, 1.7], "O35": [2.28, 6.34, 6.64], "O36": [9.49, 0.78, 10.05], "O37": [1.32, 7.17, 3.48], "O38": [3.7, 0.89, 0.93], "O39": [1.83, 5.41, 9.43], "O40": [3.73, 10.24, 10.18], "O41": [3.15, 4.97, 3.31], "O42": [10.23, 10.97, 6.58], "O43": [1.46, 1.49, 5.5], "O44": [0.58, 9.13, 5.17], "O45": [6.75, 1.93, 5.93], "O46": [3.51, 2.12, 3.72], "O47": [2.32, 4.02, 0.86], "O48": [6.95, 8.31, 8.52], "O49": [8.75, 9.08, 10.48], "O50": [0.47, 4.95, 4.96], "O51": [6.54, 6.06, 4.81], "O52": [5.69, 9.83, 1.75], "O53": [7.14, 3.56, 0.11], "O54": [5.52, 7.39, 3.0], "O55": [8.14, 7.61, 2.1], "O56": [1.34, 7.93, 8.83], "O57": [5.59, 1.83, 9.49], "O58": [9.43, 2.62, 5.8], "O59": [5.1, 4.12, 5.14], "O60": [5.49, 11.17, 4.68], "O61": [5.88, 7.73, 0.26], "O62": [5.42, 10.62, 7.65], "O63": [3.34, 3.02, 9.01], "O64": [6.24, 2.22, 3.41], "O65": [7.73, 0.83, 7.91], "O66": [9.6, 9.26, 8.29], "O67": [8.37, 7.79, 5.57], "O68": [8.86, 3.25, 8.81], "O69": [8.22, 0.63, 4.18], "O70": [10.38, 9.05, 2.5], "O71": [9.11, 6.4, 3.88], "O72": [7.87, 10.01, 6.6], "Ti73": [10.1, 7.09, 2.41], "Ti74": [6.88, 0.27, 3.06], "Ti75": [0.61, 5.41, 10.81], "Ti76": [2.98, 2.71, 10.76], "Ti77": [8.49, 1.1, 5.98], "Ti78": [5.48, 0.38, 0.22], "Ti79": [4.95, 5.67, 3.89], "Ti80": [7.42, 7.51, 3.91], "Ti81": [9.43, 6.11, 5.74], "Ti82": [3.8, 7.49, 6.71], "Ti83": [4.58, 8.16, 1.65], "Ti84": [1.9, 1.37, 3.67], "Ti85": [1.07, 6.27, 8.04], "Ti86": [3.83, 9.94, 8.34], "Ti87": [7.85, 9.9, 8.75], "Ti88": [0.51, 3.39, 6.18], "Ti89": [2.47, 10.56, 0.81], "Ti90": [1.44, 9.22, 3.44], "Ti91": [6.04, 1.59, 7.64], "Ti92": [1.59, 10.61, 6.23], "Ti93": [5.01, 2.14, 4.78], "Ti94": [0.11, 8.61, 9.93], "Ti95": [6.15, 4.94, 6.49], "Ti96": [5.8, 7.1, 9.22], "Ti97": [2.7, 2.28, 7.46], "Ti98": [3.92, 4.97, 1.14], "Ti99": [9.79, -0.08, 1.13], "Ti100": [6.17, 9.84, 5.77], "Ti101": [9.58, 9.05, 6.4], "Ti102": [9.91, 3.35, 2.09], "Ti103": [5.78, 3.96, 9.72], "Ti104": [2.11, 5.84, 4.5], "Ti105": [8.69, 4.97, 8.52], "Ti106": [7.34, 8.94, 0.95], "Ti107": [10.29, 2.3, 9.58], "Tl108": [6.61, 3.27, 1.87]}}, "gap_in_hse06_ev": 4.27, "gap_in_r2scan_ev": 3.01, "levels": [{"charges": "0/−1", "above_valence_edge_in_hse06_ev": 1.11, "below_conduction_edge_in_hse06_ev": 3.16, "above_valence_edge_in_r2scan_ev": 0.45, "notes_on_hse06": ["Here the spin changes on the atoms beside the Tl, and hardly on the Tl itself."]}, {"charges": "−1/−2", "above_valence_edge_in_hse06_ev": 3.73, "below_conduction_edge_in_hse06_ev": 0.54, "above_valence_edge_in_r2scan_ev": 2.85}, {"charges": "−2/−3", "above_valence_edge_in_hse06_ev": 2.59, "below_conduction_edge_in_hse06_ev": 1.67, "above_valence_edge_in_r2scan_ev": 1.76}, {"charges": "−1/−3", "above_valence_edge_in_hse06_ev": 3.16, "below_conduction_edge_in_hse06_ev": 1.11, "above_valence_edge_in_r2scan_ev": 2.3}], "vertical_levels": [{"from_charge": "0", "to_charge": "−1", "above_valence_edge_in_hse06_ev": 2.64, "below_conduction_edge_in_hse06_ev": 1.63}, {"from_charge": "−2", "to_charge": "−1", "above_valence_edge_in_hse06_ev": 2.18, "below_conduction_edge_in_hse06_ev": 2.09}, {"from_charge": "−2", "to_charge": "−3", "above_valence_edge_in_hse06_ev": 4.01, "below_conduction_edge_in_hse06_ev": 0.26}, {"from_charge": "−3", "to_charge": "−2", "above_valence_edge_in_hse06_ev": 1.03, "below_conduction_edge_in_hse06_ev": 3.23}], "u_by_charge_in_hse06_ev": {"−2": -1.14}, "states_in_hse06": [{"charge": "0", "unpaired_electrons": 1, "carriers": "on or beside the defect", "lowest_of_the_charges_tried_at_fermi_levels": "below 1.11 eV", "formation_energy_in_r2scan_ev": 9.75, "bonds_of_the_added_Tl": "O at 2.02, O at 2.03, O at 2.22, O at 2.29, O at 2.30 Å", "atoms_with_most_spin": [{"atom": "O32", "spin": 0.91, "from_the_added_atom_angstrom": 2.3, "bonds": "Ti at 1.91, Tl at 2.30 Å"}], "other_minima": [{"uncorrected_energy_over_this_in_hse06_ev": 0.09, "unpaired_electrons": 1}], "unpaired_electrons_tried_in_either_method": [1], "starts": {"HSE06": 4, "r²SCAN": 9}, "largest_force_ev_per_angstrom": 0.029, "relaxed_positions_of_atoms_that_moved_over_0.15_angstrom": {"O2": [5.3, 4.94, 2.28], "O5": [6.46, 1.14, 1.44], "O7": [2.53, 10.41, 4.48], "O8": [6.99, 5.66, 8.93], "O26": [4.67, 3.22, 0.48], "O27": [1.14, 2.65, 3.0], "O32": [8.7, 3.86, 3.12], "O34": [9.44, 1.61, 1.95], "O36": [9.47, 0.9, 10.25], "O41": [3.07, 4.91, 3.6], "O43": [1.52, 1.4, 5.38], "O46": [3.73, 2.02, 3.75], "O53": [7.24, 3.78, 0.01], "O64": [6.55, 2.21, 3.6], "O69": [8.36, 0.5, 4.29], "Ti74": [7.01, 0.25, 3.16], "Ti84": [2.14, 1.26, 3.66], "Ti93": [5.18, 2.17, 4.85], "Ti98": [3.94, 5.02, 0.94], "Ti102": [10.23, 3.29, 2.12], "Tl108": [6.81, 3.35, 1.94]}}, {"charge": "−1", "unpaired_electrons": 0, "lowest_of_the_charges_tried_at_fermi_levels": "above 1.11 eV and below 3.16 eV", "formation_energy_in_r2scan_ev": 10.19, "correction_included_in_hse06_ev": -0.05, "bonds_of_the_added_Tl": "O at 2.05, O at 2.07, O at 2.12, O at 2.22, O at 2.33 Å", "unpaired_electrons_tried_in_either_method": [0], "starts": {"HSE06": 2, "r²SCAN": 10}, "largest_force_ev_per_angstrom": 0.024, "relaxed_positions_of_atoms_that_moved_over_0.15_angstrom": {"O2": [5.31, 4.93, 2.24], "O8": [7.01, 5.69, 8.94], "O14": [10.65, 5.29, 1.99], "O26": [4.66, 3.22, 0.45], "O27": [0.95, 2.67, 3.26], "O32": [8.66, 3.85, 3.01], "O41": [3.07, 4.91, 3.56], "O53": [7.22, 3.74, -0.03], "O64": [6.39, 2.13, 3.52], "Ti98": [3.95, 5.01, 0.92], "Ti102": [10.11, 3.39, 2.21], "Tl108": [6.89, 3.39, 1.96]}}, {"charge": "−2", "unpaired_electrons": 1, "carriers": "on or beside the defect", "formation_energy_in_r2scan_ev": 13.05, "correction_included_in_hse06_ev": -0.04, "bonds_of_the_added_Tl": "O at 2.24, O at 2.27, O at 2.38, O at 2.38, O at 2.46 Å", "atoms_with_most_spin": [{"atom": "Tl108", "spin": 0.41}, {"atom": "O32", "spin": 0.21, "from_the_added_atom_angstrom": 2.2, "bonds": "Ti at 1.70, Tl at 2.24 Å"}], "other_minima": [{"uncorrected_energy_over_this_in_hse06_ev": 0.42, "unpaired_electrons": 1}], "unpaired_electrons_tried_in_either_method": [1], "starts": {"HSE06": 2, "r²SCAN": 13}, "largest_force_ev_per_angstrom": 0.051, "relaxed_positions_of_atoms_that_moved_over_0.15_angstrom": {"O2": [5.19, 4.95, 2.3], "O3": [4.7, 5.67, 9.98], "O8": [6.65, 5.75, 8.47], "O11": [4.73, 5.97, 6.93], "O16": [8.04, 5.09, 6.59], "O17": [10.24, 3.69, 10.98], "O19": [10.26, 5.0, 7.5], "O21": [10.19, 7.32, 6.91], "O24": [3.57, 7.04, 4.69], "O25": [6.05, 3.51, 7.66], "O26": [4.72, 3.28, 0.39], "O27": [1.04, 2.67, 3.27], "O28": [9.32, 5.91, 9.69], "O30": [0.13, 7.1, 0.54], "O32": [8.77, 3.73, 3.26], "O34": [9.56, 1.53, 1.92], "O36": [9.49, 0.86, 10.21], "O39": [1.5, 5.4, 9.47], "O41": [3.02, 4.87, 3.74], "O43": [1.66, 1.37, 5.54], "O46": [3.67, 2.0, 3.68], "O50": [0.34, 5.03, 5.09], "O53": [7.19, 3.88, -0.55], "O59": [5.23, 4.08, 5.05], "O64": [6.4, 2.14, 3.43], "O68": [8.94, 3.12, 8.68], "Ti75": [0.26, 5.41, 10.77], "Ti79": [4.79, 5.69, 3.9], "Ti82": [3.81, 7.52, 6.52], "Ti84": [2.08, 1.29, 3.72], "Ti88": [0.38, 3.46, 6.48], "Ti93": [5.18, 2.17, 4.72], "Ti98": [3.91, 5.02, 0.92], "Ti102": [10.13, 3.34, 2.32], "Ti103": [5.61, 4.02, 9.47], "Ti104": [1.97, 5.9, 4.63], "Ti105": [8.39, 4.8, 8.61], "Tl108": [7.07, 3.58, 1.81]}}, {"charge": "−3", "unpaired_electrons": 0, "carriers": "on or beside the defect", "lowest_of_the_charges_tried_at_fermi_levels": "above 3.16 eV", "formation_energy_in_r2scan_ev": 14.8, "correction_included_in_hse06_ev": 0.06, "bonds_of_the_added_Tl": "O at 2.51, O at 2.55 Å", "unpaired_electrons_tried_in_either_method": [0, 2], "starts": {"HSE06": 2, "r²SCAN": 23}, "largest_force_ev_per_angstrom": 0.036, "relaxed_positions_of_atoms_that_moved_over_0.15_angstrom": {"O2": [5.17, 4.92, 2.25], "O3": [4.81, 5.45, 9.81], "O5": [6.3, 1.11, 1.29], "O6": [2.06, 3.74, 6.31], "O8": [7.32, 5.88, 9.33], "O9": [0.73, 9.59, 0.32], "O11": [5.39, 6.21, 7.32], "O14": [10.93, 5.12, 2.34], "O17": [11.27, 3.5, 10.67], "O18": [1.49, 0.94, -0.44], "O19": [10.4, 4.98, 7.94], "O20": [3.46, 6.72, 1.06], "O24": [3.74, 6.69, 5.03], "O26": [4.43, 3.11, 0.3], "O27": [0.87, 2.43, 3.19], "O28": [9.9, 6.84, 9.33], "O30": [0.39, 6.98, 0.83], "O32": [8.71, 3.6, 3.08], "O34": [9.65, 1.7, 1.17], "O35": [2.38, 6.35, 6.92], "O36": [9.38, 0.55, 9.91], "O37": [1.44, 7.09, 3.76], "O38": [3.43, 0.93, 0.99], "O39": [1.89, 5.7, 9.66], "O41": [3.05, 4.74, 3.88], "O43": [1.71, 1.34, 5.52], "O47": [2.46, 4.15, 1.1], "O48": [7.0, 8.49, 8.52], "O50": [0.25, 5.08, 5.28], "O52": [5.54, 9.75, 1.69], "O53": [9.47, 4.8, 0.36], "O54": [5.28, 7.41, 3.08], "O55": [7.72, 7.69, 2.12], "O56": [1.41, 8.21, 8.92], "O57": [5.33, 1.73, 9.36], "O58": [9.4, 2.66, 5.97], "O59": [5.25, 4.1, 5.15], "O63": [3.08, 3.06, 8.92], "O67": [8.33, 7.94, 5.55], "O68": [8.89, 3.29, 9.23], "O70": [10.37, 8.85, 2.72], "O71": [9.02, 6.51, 3.81], "Ti73": [10.45, 6.9, 2.69], "Ti75": [0.86, 5.36, 11.14], "Ti76": [2.57, 2.69, 10.77], "Ti78": [5.23, 0.32, 0.22], "Ti80": [7.26, 7.61, 3.86], "Ti81": [9.25, 6.28, 5.71], "Ti84": [2.06, 1.23, 3.63], "Ti85": [1.08, 6.52, 8.28], "Ti87": [7.94, 10.06, 8.86], "Ti88": [0.21, 3.61, 6.67], "Ti89": [2.32, 10.47, 0.79], "Ti93": [5.19, 2.2, 4.63], "Ti94": [-0.02, 8.41, 10.01], "Ti95": [6.32, 4.97, 6.45], "Ti96": [6.0, 7.19, 9.2], "Ti97": [2.55, 2.13, 7.13], "Ti98": [4.04, 5.03, 0.84], "Ti102": [10.06, 3.35, 2.18], "Ti103": [4.8, 3.66, 9.25], "Ti104": [2.12, 5.6, 5.02], "Ti105": [8.94, 5.16, 9.33], "Ti107": [10.22, 2.17, 9.66], "Tl108": [7.07, 3.53, 1.18]}}]}